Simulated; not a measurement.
{"formula": "Y3Mg3PtZn2", "space_group": "P-62m", "property": "Bader charges", "method": {"name": "r²SCAN, with Bader's analysis of the density", "program": "our DFT code", "known_error": "In our tests on over 100 crystals, our DFT code's and VASP's mean charges of an element differed by 0.01 e in the median, and by about 0.3 e at most, in perchlorates, where our DFT code's match a calculation with all the electrons."}, "notes": ["A Bader charge is not an oxidation state: in a salt it's usually smaller, and in an alloy it also counts how the atoms share the space.", "Our own script averages the atoms' charges, and gives any maximum of the density on a bond between two like atoms of a non-metal or metalloid to those atoms.", "Electrons between the atoms, as in an electride, count as an atom's unless the density has a maximum there.", "The values leave out spin–orbit coupling."], "values": {"mean_charges_e": {"Y": 1.54, "Mg": 1.34, "Pt": -3.76, "Zn": -2.44}, "mean_basin_volumes_Å3": {"Y": 18.3, "Mg": 8.3, "Pt": 46.3, "Zn": 37.5}}, "structure": {"cell": {"a": 7.42, "c": 4.216}, "sites": [["Y", "3f", 0.4047, 0, 0], ["Mg", "3g", 0.7616, 0, 0.5], ["Pt", "1a", 0, 0, 0], ["Zn", "2d", "1/3", "2/3", 0.5]], "relaxed_in": "r²SCAN", "starting_structure": "a calculated one from the Open Quantum Materials Database"}, "ground_state": {"method": "r²SCAN", "program": "our DFT code", "energy_above_hull_meV_per_atom": 24, "magnetic_order": "none"}, "run_times": {"this_property": ["Our DFT code, r²SCAN single point with Bader charges (9 atoms, 588 k-points): 25 s on 4 vCPUs (AMD EPYC)."]}}